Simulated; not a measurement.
{"formula": "V4GaAl3", "space_group": "C2/m", "property": "relaxed structure and formation energy", "method": {"name": "r²SCAN", "program": "dft", "known_error": "On magnetic metals in our tests, it missed measured formation enthalpies by 0.08 eV per atom and volumes by 2% on average. Its competing phases and elements may have used any of our builds. Put on one zero, their energies agreed within 0.13 meV per atom in nine of ten, but about one magnetic run in fifty ended in another state."}, "notes": ["A learned potential took the relaxation's first steps, and DFT finished it. No distortion of lower symmetry was looked for, except any that an order of spins or orbitals brings, so the crystal may be unstable against one.", "In our tests the cohesive energies of 22 transition metals missed by 0.4 eV per atom on average, and a compound carries its elements' errors in proportion.", "The states at the Fermi level are averaged over about 0.1 eV.", "A label such as V1 counts that element's sites, in the structure's order.", "The formation energy is relative to bcc V, α-Ga and fcc Al.", "Our list of phases has no other structure of this formula, so none was compared.", "r²SCAN can give a metal moments that are too large, or that the real one lacks, and can choose the wrong order.", "r²SCAN's large moments on V made several metals' volumes over 5% too large in our tests."], "structure": {"cell": {"a": 9.071, "b": 3.489, "c": 8.168, "beta": 116.79}, "sites": [["V", "4i", 0.2499, 0, 0.3743], ["V", "4i", 0.2508, 0, 0.8761], ["Ga", "2a", 0, 0, 0], ["Al", "2c", 0, 0, 0.5], ["Al", "4i", 0.4996, 0, 0.7502]], "relaxed_in": "r²SCAN", "before_relaxation": {"source": "a calculated one from the Alexandria database", "space_group": "C2/m", "cell": {"a": 8.992, "b": 3.562, "c": 7.856, "beta": 115.9}, "sites": [["V", "4i", 0.2501, 0, 0.3747], ["V", "4i", 0.2502, 0, 0.8756], ["Ga", "2a", 0, 0, 0], ["Al", "2c", 0, 0, 0.5], ["Al", "4i", 0.4994, 0, 0.7496]]}}, "values": {"formation_energy_eV_per_atom": -0.307, "energy_above_hull_meV_per_atom": 32, "cohesive_energy_eV_per_atom": 4.34, "band_gap_eV": 0.0, "states_at_fermi_level_per_eV_per_atom": 0.36, "unenhanced_sommerfeld_coefficient_mJ_per_K2_per_mol_of_atoms": 0.85, "density_g_per_cm3": 5.1, "volume_Å3_per_atom": 14.42, "magnetic_order": "antiferromagnetic", "kind_of_order_is_decided_in_this_method": true, "net_moment_μB_per_formula_unit": 0.0, "dimensions_of_bonding": 3, "is_polar": false, "nearest_neighbours_Å": {"V–Al": 2.67, "V–Ga": 2.67}, "neighbours": {"V1": "7 Al (4 at 2.67 and 3 at 2.88 Å), 4 V at 2.69 Å and 1 Ga at 2.87 Å [cuboctahedron]", "V2": "3 Ga (2 at 2.67 and 1 at 2.88 Å), 4 V (2 at 2.68 and 2 at 2.69 Å) and 5 Al (2 at 2.68, 2 at 2.87 and 1 at 2.88 Å) [cuboctahedron]", "Ga": "8 V (4 at 2.67, 2 at 2.87 and 2 at 2.88 Å) and 4 Al at 2.68 Å [cuboctahedron]", "Al1": "8 V (4 at 2.67 and 4 at 2.88 Å) and 4 Al at 2.69 Å [cuboctahedron]", "Al2": "8 V at 2.67 to 2.88 Å, 2 Ga at 2.68 Å and 2 Al at 2.69 Å [cuboctahedron]"}, "shortest_distances_of_other_pairs_Å": {"Ga–Ga": 3.49}, "lowest_mixture_of_other_formulas": [{"formula": "VAl", "space_group": "P2_1/m", "share_of_atoms": 0.75, "formation_energy_eV_per_atom": -0.351, "structure_is_from": "OQMD"}, {"formula": "VGa", "space_group": "P4/mmm", "share_of_atoms": 0.25, "formation_energy_eV_per_atom": -0.301, "structure_is_by_analogy": true}], "energy_above_that_mixture_meV_per_atom": 32}, "notes_on_the_results": {"notes": ["The hull is built from a list of measured and predicted phases of these elements, in the same method. Most of those were relaxed by a learned potential and then loosely by DFT, which in a few left the potential's cell as it was. Where a further search of such a phase's structure and magnetic order ended lower and lowers the hull, that result counts."]}, "run_times": {"relaxation_and_ground_state": ["The learned potential PET-OMat, first guess at the structure, which DFT may not use (8 atoms): 10 s on 4 vCPUs (AMD EPYC).", "r²SCAN single point, 5 runs (8 atoms): from 11 s to 15 s (both of those: 100 k-points, spin-polarised) on 4 vCPUs (AMD EPYC), summing to 66 s.", "r²SCAN single point, 41 runs: from 9 s (8 atoms, 810 k-points) to 27 s (8 atoms, 810 k-points, spin-polarised) on 16 vCPUs, summing to 10 min.", "r²SCAN relaxation, 8 runs: from 10 s (8 atoms, 384 k-points, 6 steps) to 36 s (8 atoms, 400 k-points, spin-polarised, 9 steps) on 16 vCPUs (AMD EPYC), summing to 3.0 min.", "r²SCAN single point with band energies (8 atoms, 810 k-points, bands at 516 k-points, spin-polarised): 30 s on 16 vCPUs (AMD EPYC).", "Together these used 3.7 vCPU-hours."]}}